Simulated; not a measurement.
{"formula": "Eu2W3O12", "space_group": "C2/c", "property": "relaxed structure and ground state", "method": {"name": "BLYP", "program": "dft", "in_general": "The crystal is relaxed with density functional theory in a plane-wave PAW code, using BLYP, a GGA functional, with spin. DFT starts from a learned potential's guess (PET-MAD or PET-OMat) where that lies near the starting structure, and from the starting structure too where the guess goes far. A few collinear magnetic orders are tried wherever a moment survives, and the relaxation keeps the starting symmetry unless such an order lowers it. All this is at 0 K, for perfectly ordered crystals, without zero-point energy, spin–orbit coupling, a Hubbard U or long-range dispersion forces.", "caveats": ["The ground state's runs didn't search the filling of the open d or f shell, so a state of lower energy, perhaps with a gap, may have been missed."]}, "notes": ["Eu's 4f electrons are in the valence. Functionals often place such levels poorly, and we haven't tested BLYP on them."], "caution": "Some of these results are doubtful; see the notes after them.", "values": {"volume_Å3_per_atom": 15.26, "density_g_per_cm3": 6.7, "formation_energy_eV_per_atom": -2.615, "band_gap_eV": 0.0, "magnetic_order": "ferromagnetic", "net_spin_moment_μB_per_formula_unit": 12.0, "largest_atomic_spin_moment_μB": 6.02}, "structure": {"cell": {"a": 7.897, "b": 11.843, "c": 11.794, "beta": 109.84}, "sites": [["Eu", "8f", 0.1627, 0.1227, 0.0922], ["W", "4e", 0, 0.8689, 0.25], ["W", "8f", 0.1434, 0.3945, 0.5499], ["O", "8f", 0.053, 0.2842, 0.4456], ["O", "8f", 0.062, 0.4623, 0.9268], ["O", "8f", 0.1274, 0.2095, 0.886], ["O", "8f", 0.1404, 0.0502, 0.4611], ["O", "8f", 0.1596, 0.0432, 0.716], ["O", "8f", 0.2255, 0.3289, 0.6964]], "relaxed_in": "BLYP", "starting_structure": "a measured one from the Crystallography Open Database", "before_relaxation": {"space_group": "C2/c", "cell": {"a": 7.676, "b": 11.463, "c": 11.396, "beta": 109.63}, "sites": [["Eu", "8f", 0.1662, 0.1232, 0.0934], ["W", "4e", 0, 0.8682, 0.25], ["W", "8f", 0.1452, 0.3935, 0.5507], ["O", "8f", 0.052, 0.286, 0.442], ["O", "8f", 0.053, 0.459, 0.923], ["O", "8f", 0.132, 0.208, 0.888], ["O", "8f", 0.141, 0.05, 0.462], ["O", "8f", 0.161, 0.045, 0.721], ["O", "8f", 0.222, 0.32, 0.695]]}}, "measured": ["Measured at an unlisted temperature: a = 7.676 Å, b = 11.463 Å, c = 11.396 Å and β = 109.63° (Templeton and Zalkin, Acta Crystallographica 16, 762, 1963; COD 2310499). The relaxed volume is 9.9% larger. In the measured cell, the relaxed fractional coordinates put every atom within 0.11 Å of its measured place."], "notes_on_the_results": {"notes": ["Relaxed Eu₂W₃O₁₂: space group C2/c, 34 atoms in the primitive cell, 15.26 Å³ per atom, 6.70 g/cm³", "Neighbours: Eu has 8 O at 2.41 to 2.57 Å. W1 has 4 O (2 at 1.78 and 2 at 1.83 Å) [WO₄ tetrahedron, angles 106 to 119°]. W2 has 5 O (4 at 1.77 to 1.91 and 1 at 2.18 Å) [distorted WO₅ square pyramid]. O1, O5 and O6 have 1 W at 1.77 to 1.80 Å and 1 Eu at 2.41 to 2.50 Å. O2 has 2 W at 1.91 and 2.18 Å (108° apart) and 1 Eu at 2.47 Å. O3 and O4 have 1 W at 1.83 to 1.87 Å and 2 Eu at 2.42 to 2.57 Å. The shortest W–W distance is 3.31 Å, Eu–W 3.77 Å and Eu–Eu 4.00 Å.", "Formation energy: −2.615 eV per atom, from bcc Eu (space group Im-3m, antiferromagnetic in BLYP), bcc W (space group Im-3m) and O₂ molecules.", "A moment of about 6 μB marks Eu as trivalent, or nearly so. The real trivalent ion has no moment in its ground state, since its orbital moment, which is left out here, cancels its spin. Functionals also tend to put its one empty majority-spin 4f level too low, which can make a gap far too narrow.", "Magnetism: undecided, since the lowest states are too close to rank with confidence. One has opposed spins and no net moment, and the results here are for another, which is ferromagnetic, with a net moment of 12.00 μB per formula unit (μ₀M = 0.539 T). The moments within atomic spheres, whose radii are about 0.4 of each atom's shortest bond and so grow with it, are Eu 6.02, O4 −0.06, O6 −0.03 μB.", "This is the lowest state found from 14 collinear starts. On the structure relaxed from parallel spins, rougher runs with fewer k-points give the states these energies in meV per Eu, by the share of Eu–Eu pairs that are opposed: parallel, 0; none at 4.00 Å, all at 4.22 Å and none at 5.19 Å, +2.8; none at 4.00 Å, all at 4.22 Å and all at 5.19 Å, +4.0; none at 4.00 Å, none at 4.22 Å and all at 5.19 Å, +4.1; all at 4.00 Å, none at 4.22 Å and none at 5.19 Å, +5.4. With the full k-points, and relaxed only where that promised a gain, the best other state lies 2.8 meV per Eu higher. The list leaves out further states, from +5.5 up.", "Band gap (BLYP): none, or under 0.05 eV. Its Fermi level lies about 0.2 eV below a gap of about 3.2 eV, with 4 holes between them for every 34 atoms. The density of states at the Fermi level, averaged over about 0.1 eV, is 0.66 per eV per atom. Its spin polarisation is 100%, in favour of the majority spin. It is a half-metal: the minority spin has a gap of 3.61 eV, with the Fermi level 0.30 eV above the gap's lower edge."], "on_the_method": {"caveats": ["A moment of about 6 μB marks Eu as trivalent, or nearly so. The real trivalent ion has no moment in its ground state, since its orbital moment, which is left out here, cancels its spin. Functionals also tend to put its one empty majority-spin 4f level too low, which can make a gap far too narrow."]}}, "run_times": {"this_calculation": ["The learned potential PET-OMat, first guess at the structure, which DFT may not use (34 atoms): 14 s on 4 vCPUs (Intel Xeon).", "BLYP single point (34 atoms, 18 k-points, spin-polarised): 49 s on 4 vCPUs (AMD EPYC).", "BLYP single point, 17 runs (spin-polarised): from 19 s (34 atoms, 45 k-points, light settings) to 6.6 min (68 atoms, 90 k-points) on 16 vCPUs, summing to 23 min.", "BLYP relaxation (34 atoms, 96 k-points, spin-polarised, 12 steps): 15 min on 16 vCPUs (Intel Xeon).", "BLYP single point with band energies, 2 runs (34 atoms, 180 k-points, spin-polarised): 3.1 min (bands at 117 k-points) and 4.3 min (bands at 22 k-points) on 16 vCPUs.", "Together these used 12 vCPU-hours."]}}